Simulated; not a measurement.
{"formula": "BaCa2Zn6", "space_group": "P6/mmm", "property": "Bader charges", "method": {"name": "r²SCAN, with Bader's analysis of the density", "program": "our DFT code", "known_error": "In our tests on over 100 crystals, our DFT code's and VASP's mean charges of an element differed by 0.01 e in the median, and by about 0.3 e at most, in perchlorates, where our DFT code's match a calculation with all the electrons."}, "notes": ["A Bader charge is not an oxidation state: in a salt it's usually smaller, and in an alloy it also counts how the atoms share the space.", "Our own script averages the atoms' charges, and gives any maximum of the density on a bond between two like atoms of a non-metal or metalloid to those atoms.", "Electrons between the atoms, as in an electride, count as an atom's unless the density has a maximum there."], "values": {"mean_charges_e": {"Ba": 1.12, "Ca": 1.4, "Zn": -0.65}, "mean_basin_volumes_Å3": {"Ba": 26.7, "Ca": 15.6, "Zn": 26.1}}, "structure": {"cell": {"a": 7.798, "c": 4.07}, "sites": [["Ba", "1a", 0, 0, 0], ["Ca", "2c", "1/3", "2/3", 0], ["Zn", "6k", 0.3407, 0, 0.5]], "relaxed_in": "r²SCAN", "starting_structure": "a calculated one from the Alexandria database"}, "ground_state": {"method": "r²SCAN", "program": "our DFT code", "energy_above_hull_meV_per_atom": 58, "magnetic_order": "none"}, "run_times": {"this_property": ["Our DFT code, r²SCAN single point with Bader charges (9 atoms, 588 k-points): 42 s on 4 vCPUs (Intel Xeon)."]}}